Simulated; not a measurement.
{"formula": "YBO2Se", "space_group": "Cmc2_1", "property": "point defect", "of": {"defect": "F on Se's site"}, "method": {"name": "r²SCAN supercell at one k-point, searched from several starting structures in PBEsol, corrected for its size, and set against HSE06's band edges", "program": "VASP 6.6.1, with our DFT code for the band edges and the permittivity, and pydefect 0.10.1 for the correction"}, "notes": ["Charges from +1 to −1 were calculated, in a supercell of 50 atoms whose images lie 9.7 Å apart. There, at one mean-value k-point, away from Γ, VASP relaxed ten defect structures with PBEsol, and then, with r²SCAN, the best at each charge that the defect held. A relaxation stops, often at its first step in the second functional, once it is predicted to gain under 4 meV more in the first or 8 meV in the second, and that gain is counted. One that runs out of steps may have up to 50 meV left. The size correction (after Kumagai and Oba) uses a static permittivity of 6.2 to 11.4 by axis.", "F₂ and O₂ are taken as no richer than at 1000 K and 1 bar, and all else is at 0 K.", "The remaining notes are on the crystal's structure and ground state.", "The gap in r²SCAN is typically 20 to 30% too narrow, by our tests."], "caution": "Some of these results are doubtful; see the notes after them.", "structure": {"cell": {"a": 5.635, "b": 16.49, "c": 4.18}, "sites": [["Y", "4a", 0, 0.1805, 0], ["B", "4a", 0, 0.0403, 0.4118], ["O", "4a", 0, 0.0315, 0.0808], ["O", "4a", 0, 0.116, 0.5155], ["Se", "4a", 0, 0.31, 0.5076]], "relaxed_in": "r²SCAN", "starting_structure": "a calculated one from the Open Quantum Materials Database"}, "values": {"host_band_gap_eV": 3.28, "stable_charges": [1, 0], "further_charges_may_be_stable": true, "transition_levels": [{"charges": "+1/0", "above_valence_band_eV": null, "below_conduction_band_eV": null}], "formation_energy_with_fermi_level_at_valence_band_top_eV": {"+1": 0.03, "0": null}, "formation_energy_with_fermi_level_in_mid_gap_eV": 1.67, "growth_for_these_energies": {"favours_the_defect": "most", "chemical_potentials_from_elements_at_0_K_eV": {"F": -4.57, "Se": -0.83}, "in_equilibrium_with": ["solid Y₂Se₃ from the Materials Project", "solid B₆O from the Materials Project", "solid YF₃ from the Materials Project", "solid YBO₃ from the Materials Project"]}, "unpaired_electrons": {"+1": 0, "0": 1}}, "ground_state": {"method": "r²SCAN", "program": "our DFT code", "energy_above_hull_meV_per_atom": 0, "magnetic_order": "none"}, "notes_on_the_results": {"notes": ["Aligned by the mean electrostatic potential, HSE06's valence-band top lies 0.30 eV below r²SCAN's, and its conduction-band bottom 0.21 eV above r²SCAN's, whose gap is 2.78 eV with the supercell's settings. Unless it is said below, a deep level stays put while those edges move, so its depth changes by that edge's shift.", "It isn't known whether the defect can turn negative.", "At a charge of +1, it has 3 Y at 2.28 to 3.12 Å and 1 O at 2.72 Å, where Se had 4 Y at 2.82 to 3.01 Å and 1 O at 3.20 Å (of which 1 Y is now 3.63 Å away), and lies 0.8 Å off the site. At a charge of 0 the defect has the localised electron. It is shared by two Y, which close from 4.36 to 4.11 Å and hold 39% and 18% of its orbital.", "The following capture's numbers are only for information, and aren't settled, since the energy of one of its two charges isn't. At a charge of 0 the defect can capture a hole from the valence-band top, which frees 2.77 eV. The atoms then move, by 3.3 amu^½ Å in mass-weighted distance, and give 0.66 eV to phonons, so the emission peaks at 2.10 eV. Of that relaxation, 0.29 eV is the correction for the cell's size, mostly for the ions' polarisation beyond it. The motion and its forces are only those within the cell. By the forces that set off that motion, the phonons' mean energy is 37 meV, and so the Huang–Rhys factor is 18. That makes the band 0.37 eV wide at half its height in the cold, and 0.47 eV at 300 K. The two states' parabolas cross 1.7 eV up, which is the classical barrier to capture without light. Any error in HSE06's gap passes into these energies.", "At a charge of −1 the extra electrons spread widely from each of the search's usual starting structures that settled in PBEsol, whose conduction band lies too low. So four distorted starting structures were relaxed again at a k-point where that band lies 0.16 eV higher. None gave a settled structure with those electrons localised in the gap. A DX centre isn't ruled out.", "At a charge of 0 the electron is loosely trapped. In our tests such ones came out up to 1.1 eV deeper than in HSE06, so that charge's energy and levels aren't settled.", "These numbers aren't settled, and are only for information. With the Fermi level at the valence-band top, the formation energy came out at 2.79 eV at a charge of 0. A localised carrier's energy is from an orbital of the distorted cell without it, and moves with its band edge from r²SCAN to HSE06. Counted from the valence-band top, the runs put the level (+1/0) at 2.77 eV.", "Only the nearest neighbours are listed, so longer bonds may be left out. HSE06 often makes so wide a gap too narrow, by a few tenths of an eV or, in the widest, by over 2 eV, so levels may lie further from one edge or both than is given, and one just inside the true gap may be missed. The edges' error also passes into the formation energies of charged states, and of those with a shallow or localised carrier."], "on_the_method": {"known_error": "Twenty donors' levels were 0.15 eV from measured ones on average, but the seven deeper than 0.1 eV were 0.4 off and the worst 1.4; formation energies were 0.5 eV off for Schottky and Frenkel pairs, nearly all in halides, and a like calculation of neutral oxygen vacancies was 0.8 eV off."}}, "run_times": {"this_property": ["Our DFT code, r²SCAN single point (10 atoms, 48 k-points): 8 s on 4 vCPUs (AMD EPYC).", "Our DFT code, HSE06 single point with band energies (10 atoms, 48 k-points, bands at 2 k-points): 8.1 min on 16 vCPUs (AMD EPYC).", "Our DFT code, r²SCAN single point with band energies (10 atoms, 105 k-points, bands at 4 k-points): 11 s on 4 vCPUs (AMD EPYC).", "Our DFT code, r²SCAN DFPT Γ-point phonons, permittivity and Born charges with their ground state (10 atoms, 48 k-points, further k-points of its own for the field's response): 30 s on 16 vCPUs (AMD EPYC).", "pydefect, finite-size charge corrections, 15 runs: 2 to 5 s each on 4 vCPUs, summing to 44 s.", "Its runs, timed or not, include those on the perfect crystal, and any on an element, but not those behind its hull of competing phases."]}}